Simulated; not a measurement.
{"formula": "Rb2TlVI6", "space_group": "R-3", "property": "magnetic ground state among collinear orders", "method": {"name": "r²SCAN+U+rVV10 (U = 1 eV on V)", "program": "dft", "known_error": "On oxides and halides with a U in our tests, it told rightly whether a magnet has a net moment or is an antiferromagnet in 158 of 184, missed measured ordered moments by 0.3 μB on average, and gave an order to 10 of 11 that really have none. Its competing phases and elements may have used any of our builds. Put on one zero, their energies agreed within 0.13 meV per atom in nine of ten, but about one magnetic run in fifty ended in another state."}, "notes": ["The moments are spins alone, and a site's is that within a sphere whose radius is about 0.4 of its atom's shortest bond.", "The values with spin–orbit coupling rest on a further run, with no atom moved and the spins started along c. All the others leave it out.", "In our tests on five chlorides and bromides, the gap in r²SCAN with a U was up to 1.5 eV too narrow."], "caution": "Some of these results are doubtful; see the notes after them.", "values": {"magnetic_order": "antiferromagnetic", "kind_of_order_is_decided_in_this_method": false, "net_moment_μB_per_formula_unit": 0.0, "site_moments_μB": {"V": [2.01, -2.01]}, "with_spin_orbit": {"sizes_of_spin_moments_μB": {"V": 2.02}}, "without_it_on_the_same_k_points": {"sizes_of_spin_moments_μB": {"V": 2.01}}, "list_of_orders": [{"order": "the ground state's order (spins opposed in 1/3 of the V–V pairs at 8.12 Å)", "energy_meV_per_magnetic_atom": -0.3}, {"order": "parallel spins", "energy_meV_per_magnetic_atom": 0}, {"order": "spins opposed in 2/3 of the V–V pairs at 8.12 Å", "energy_meV_per_magnetic_atom": 0.4}, {"order": "spins opposed in all of the V–V pairs at 8.12 Å", "energy_meV_per_magnetic_atom": 0.6}]}, "structure": {"cell": {"a": 8.728, "c": 19.091}, "sites": [["Rb", "6c", 0, 0, 0.2515], ["Tl", "3a", 0, 0, 0], ["V", "3b", 0, 0, 0.5], ["I", "18f", 0.0448, 0.4391, 0.2494]], "relaxed_in": "r²SCAN+U+rVV10 (U = 1 eV on V)", "starting_structure": "a calculated one from the Alexandria database"}, "ground_state": {"method": "r²SCAN+U+rVV10", "program": "dft", "energy_above_hull_meV_per_atom": 43}, "notes_on_the_results": {"notes": ["By their coarse meshes of k-points, the list's energies can be several meV off.", "The magnetic order is undecided, since the lowest states are too close to rank with confidence. One of them has a net moment of 2.0 μB per formula unit, and the values are for another. Spins are opposed in 1/3 of the V–V pairs at 8.12 Å and in 2/3 at 8.73 Å. The spins form alternating (101) layers, 7.0 Å apart. With its spins parallel, the net moment is 2.00 μB per formula unit, which counts the spin outside the spheres too. The spins lie 8.1 Å or more apart and hardly couple, so they would be paramagnetic at all but the lowest temperatures.", "This is the lowest state found from five collinear starts. The list's distances and energies, per V, are from rougher runs with fewer k-points, on the structure relaxed from parallel spins. With the full k-points, and relaxed only where that promised a gain, this state lies 0.3 meV per V below parallel spins. Relaxing this order promised next to no gain, so its structure is the one to which the parallel start relaxed. The list leaves out the state without moments, which lies at +1849.", "The electrons with a U may settle in several states, and this is the lowest that a search found in this cell. A run that starts from free atoms' orbitals, with high parallel spins, ends instead in a metal. That lies 33 meV per atom above the lowest state that a search of the orbitals finds, with both on a starting guess that a learned potential had relaxed and DFT hadn't."]}}